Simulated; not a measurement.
{"formula": "NaLaS2", "space_group": "R-3m", "property": "electric field gradients and quadrupole couplings", "method": {"name": "r²SCAN+rVV10", "program": "dft", "known_error": "In our tests on 74 crystals, 83 quadrupole couplings of various elements lay typically 10% from the measured ones, and within 25% four times in five, though small ones can be far off."}, "notes": ["The gradients are for atoms at rest. Vzz is the tensor's principal value of largest size. A coupling is the size of eQVzz/h, for the isotope's tabulated quadrupole moment Q (Stone, IAEA, INDC(NDS)-0833, 2021).", "The remaining notes are on the crystal's structure and ground state.", "The gap in r²SCAN+rVV10 is typically 20 to 30% too narrow, by our tests."], "values": {"sites": {"Na": {"Vzz_1e21_V_per_m2": 0.07, "asymmetry": 0.0, "Vzz_axis": "along c", "isotope": "23Na", "quadrupole_coupling_size_MHz": 0.175, "highest_NQR_line_MHz": 0.088}, "La": {"Vzz_1e21_V_per_m2": 4.79, "asymmetry": 0.0, "isotope": "139La", "quadrupole_coupling_size_MHz": 23.9, "highest_NQR_line_MHz": 5.12}, "S": {"Vzz_1e21_V_per_m2": 0.034, "asymmetry": 0.0, "isotope": "33S", "quadrupole_coupling_size_MHz": 0.056, "highest_NQR_line_MHz": 0.028}}}, "structure": {"cell": {"a": 4.208, "c": 19.646}, "sites": [["Na", "3a", 0, 0, 0], ["La", "3b", 0, 0, 0.5], ["S", "6c", 0, 0, 0.2464]], "relaxed_in": "r²SCAN+rVV10", "starting_structure": "a calculated one from the Alexandria database"}, "ground_state": {"method": "r²SCAN+rVV10", "program": "dft", "energy_above_hull_meV_per_atom": 0, "magnetic_order": "none"}, "run_times": {"this_property": ["r²SCAN+rVV10 single point with electric field gradients (4 atoms, 392 k-points): 10 s on 4 vCPUs (Intel Xeon)."]}}